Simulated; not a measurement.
{"formula": "Li2CaMg2Si2", "space_group": "R-3m", "property": "orbital make-up of the electronic states", "method": {"name": "r²SCAN, with Löwdin's projections of the states", "program": "our DFT code", "known_error": "In our tests on 61 crystals, our DFT code and VASP agreed within 0.05 eV on a centre and 1 point on a share nine times in ten, but another choice of orbitals often changes a share by 10 to 60% of itself, and typically moves a centre by 0.1 eV, or by 0.3 for an early metal's d and 0.7 for a metal's p."}, "notes": ["Our DFT code projects the states on free atoms' orbitals, made orthogonal by Löwdin's method, and our own script averages over energy, so counts and shares are approximate.", "A shell's centre is the mean energy of the middle 80% of its filled states, over all its element's atoms, and its marks are the means around their 10% and 90% points. Its count includes its share of the bonds, so a formally empty shell has one too.", "Energies are from the valence-band top, and states are counted down to −17 eV. A shell may have gaps between its marks, so its centre is a mean and needn't be a level. Weight in a distant band can pull a mark far out, and the centre too.", "The shares of the highest filled and the lowest empty state are means over any states that are degenerate with them. Those within 0.3 eV can differ, since a flatter band nearby can outweigh that state.", "The empty d shell of Ca is projected on for the shares, and not for the counts.", "The d shell of Ca is wide enough to take in part of the neighbours' states, so its weight in the filled states can be too high."], "caution": "Some of these results are doubtful; see the notes after them.", "values": {"filled_shells": {"Si 3p": {"electrons_per_atom": 4.4, "centre_eV": -2.08, "lower_mark_eV": -3.8, "upper_mark_eV": -0.9}}, "shares_within_0.3_eV_of_the_valence_band_top_percent": {"Si 3p": 89, "Ca 3d": 4, "the rest": 6}, "shares_within_0.3_eV_of_the_conduction_band_bottom_percent": {"Ca 3d": 36, "Si 3p": 5, "the rest": 58}, "shares_of_the_highest_filled_state_percent": {"Si 3p": 95, "the rest": 5}, "shares_of_the_lowest_empty_state_percent": {"Ca 3d": 36, "Si 3p": 4, "the rest": 60}}, "structure": {"cell": {"a": 4.471, "c": 23.99}, "sites": [["Li", "6c", 0, 0, 0.4155], ["Ca", "3a", 0, 0, 0], ["Mg", "6c", 0, 0, 0.1333], ["Si", "6c", 0, 0, 0.249]], "relaxed_in": "r²SCAN", "starting_structure": "a calculated one, made by putting other elements into a structure from the Materials Project or the Crystallography Open Database and relaxing it with the learned potential PET-OMat"}, "ground_state": {"method": "r²SCAN", "program": "our DFT code", "energy_above_hull_meV_per_atom": 15, "magnetic_order": "none"}, "notes_on_the_results": {"notes": ["The rest of the states lies in shells that aren't named, such as most elements' outer s, or in no orbital, as between the atoms. At the conduction-band bottom it is so large that the named shells are a poor description. Most metals' empty p shells aren't projected on, so their neighbours' counts and shares take in part of that weight.", "The remaining notes are on the crystal's structure and ground state.", "In r²SCAN, a gap as narrow as this crystal's is often half the real one, or less."]}, "run_times": {"this_property": ["Our DFT code, r²SCAN single point with density of states, 2 runs (7 atoms, 9×9×9 k-mesh, 15×15×15 k-mesh for the density of states): 20 to 22 s each on 16 vCPUs (Intel Xeon).", "Of these, the runs added for the analysis of the shells (methods run: r²SCAN) used 5.9 vCPU-minutes.", "Of these, the runs added for the analysis of the band edges (methods run: r²SCAN) used 5.3 vCPU-minutes.", "A calculation may also rest on runs that weren't added for it."]}}